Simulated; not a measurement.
{"formula": "Ba2NH", "space_group": "R-3m", "property": "point defect", "of": {"defect": "H vacancy"}, "method": {"name": "DD-RSH-CAM supercell at one k-point, with the atoms held where r²SCAN left them after a search in PBEsol, and corrected for its size", "program": "VASP 6.6.1, with our DFT code for the band gap and the permittivities, and pydefect 0.10.1 for the correction", "known_error": "Seven anion vacancies' levels were 0.2 eV from measured ones on average."}, "notes": ["Charges from +1 to −1 were calculated, in a supercell of 48 atoms whose images lie 10.8 Å apart. There, at one mean-value k-point, away from Γ, VASP relaxed five defect structures with PBEsol, and then, with r²SCAN, the best at each charge that the defect held. A relaxation stops, often at its first step in the second functional, once it is predicted to gain under 4 meV more in the first or 8 meV in the second, and that gain is counted. One that runs out of steps may have up to 50 meV left. The size correction (after Kumagai and Oba) uses a static permittivity of 15 to 105 by axis.", "The remaining notes are on the crystal's structure and ground state.", "A real form can lie above another if it is made at high pressure or temperature. DFT can also misrank two forms, as r²SCAN puts rutile above anatase, and hcp Co above bcc.", "The gap in r²SCAN is typically 20 to 30% too narrow, by our tests."], "caution": "Some of these results are doubtful; see the notes after them.", "structure": {"cell": {"a": 4.008, "c": 20.714}, "sites": [["Ba", "6c", 0, 0, 0.2609], ["N", "3a", 0, 0, 0], ["H", "3b", 0, 0, 0.5]], "relaxed_in": "r²SCAN", "starting_structure": "a measured one from the Crystallography Open Database"}, "values": {"host_band_gap_eV": 2.41, "stable_charges": [1, 0], "transition_levels": [{"charges": "+1/0", "above_valence_band_eV": null, "below_conduction_band_eV": null}]}, "ground_state": {"method": "r²SCAN", "program": "our DFT code", "energy_above_hull_meV_per_atom": 13, "magnetic_order": "none"}, "notes_on_the_results": {"notes": ["VASP then ran DD-RSH-CAM on two of the defect's structures and on the perfect cell, with the atoms held. Those are the states that were stable in r²SCAN or might become so, and the hybrid hasn't tested any other charge. The valence-band top is the perfect cell's highest level, moved by r²SCAN's step from its k-point to the true top, and the gap of 2.4 eV is DD-RSH-CAM's by our DFT code. DD-RSH-CAM's share of exact exchange falls from 100% at short range to 17% at long range, which is the inverse of the crystal's electronic permittivity, and is half way between at 0.4 Å.", "A carrier that is widely spread in r²SCAN isn't shown to be localised in the hybrid. In so small a cell its exchange with itself and the size correction then make its level too deep, so that isn't settled.", "As the Fermi level rises through the gap, the defect's charge goes from +1 to 0. (+1/0) isn't settled, and came out 1.49 eV above the valence-band top and 0.92 eV below the conduction-band bottom. No negative state was found to be stable in the gap.", "Counting from the valence-band top, the study from r²SCAN's energies, in HSE06's gap of 2.0 eV, has (+1/0) shallow, under 0.01 eV from the conduction-band bottom by a hydrogen-like model.", "At a charge of +1, its 6 nearest Ba (at first 3.03 Å away) move about 0.1 Å outwards. At a charge of 0, with one unpaired electron, its 6 nearest Ba (at first 3.03 Å away) move about 0.05 Å outwards.", "The remaining notes are on the crystal's structure and ground state.", "The crystal lies 13 meV per atom above another structure of this formula, one from OQMD in space group P-3m1."]}, "run_times": {"this_property": ["Our DFT code, r²SCAN DFPT permittivity and Born charges with their ground state (4 atoms, 196 k-points, further k-points of its own for the field's response): 17 s on 4 vCPUs (AMD EPYC).", "Our DFT code, RPA@r²SCAN dielectric matrix at one q-point with its ground state (4 atoms, 4 k-points, 862 empty bands, 150 eV screening cutoff): 9 s on 4 vCPUs (Intel Xeon).", "Our DFT code, DD-RSH-CAM single point (4 atoms, 196 k-points): 27 s on 16 vCPUs (Intel Xeon).", "Our DFT code, DD-RSH-CAM's screened stand-in single point with band energies (4 atoms, 196 k-points, bands at 5 k-points): 40 s on 16 vCPUs (Intel Xeon).", "Our DFT code, r²SCAN single point, 2 runs (4 atoms): 6 s (108 k-points) and 7 s (400 k-points) on 4 vCPUs (AMD EPYC).", "Our DFT code, HSE06 single point with band energies (4 atoms, 196 k-points, bands at 5 k-points): 43 s on 16 vCPUs (AMD EPYC).", "Our DFT code, r²SCAN single point with band energies (4 atoms, 196 k-points, bands at 4 k-points): 6 s on 4 vCPUs (AMD EPYC).", "Our DFT code, r²SCAN DFPT Γ-point phonons, permittivity and Born charges with their ground state (4 atoms, 196 k-points, further k-points of its own for the field's response): 27 s on 4 vCPUs (AMD EPYC).", "Our DFT code, r²SCAN DFPT Γ-point phonons with their ground state (4 atoms, 784 k-points): 12 s on 16 vCPUs (AMD EPYC).", "pydefect, finite-size charge corrections, 5 runs: 2 to 4 s each on 4 vCPUs, summing to 15 s.", "Its runs, timed or not, include those on the perfect crystal, and the semilocal search for the defect's structures."]}}